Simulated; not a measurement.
{"formula": "Tl3LaPr2Te6", "space_group": "C2/m", "property": "band gap", "method": {"name": "HSE06, without phonons or spin–orbit coupling, but for the values that name the coupling", "program": "our DFT code", "known_error": "In our tests on six semiconductors with 4f electrons in the core, HSE06's gap was narrower than the measured one, mostly an edge of absorption, by 0.35 eV on average and by up to 0.6."}, "notes": ["Real 4f levels can lie within the gap, and absorb light below it.", "Coordinates of k are in the reciprocal axes of the conventional cell.", "The remaining notes are on the crystal's structure and ground state.", "Pr is calculated as trivalent, with its 4f electrons held in the core, so their moment and levels are left out. Its PAW file is pslibrary's, regenerated with an added f projector that was set by agreement with VASP.", "The ground state's values with spin–orbit coupling are our DFT code's without it, plus the changes that VASP finds in r²SCAN, since our DFT code can't add it with our PAW files that hold 4f electrons in the core."], "structure": {"cell": {"a": 7.94, "b": 13.754, "c": 8.484, "beta": 108.17}, "sites": [["Tl", "2a", 0, 0, 0], ["Tl", "4g", 0, 0.3337, 0], ["La", "2d", 0, 0.5, 0.5], ["Pr", "4h", 0, 0.1667, 0.5], ["Te", "4i", 0.2394, 0, 0.725], ["Te", "8j", 0.243, 0.3322, 0.7256]], "relaxed_in": "r²SCAN+rVV10", "starting_structure": "a calculated one from the Alexandria database"}, "values": {"band_gap_eV": 1.08, "gap_type": "indirect", "valence_top_at": "zone-boundary point k = (0, 0, 0.5)", "conduction_bottom_at": "zone-boundary point k = (0.5, 0.5, −0.5)", "least_direct_gap_eV": 1.93, "least_direct_gap_at": "zone-boundary point k = (0, 0, 0.5)", "band_gap_with_spin_orbit_eV": 0.98, "least_direct_gap_with_spin_orbit_eV": 1.78}, "ground_state": {"method": "r²SCAN+rVV10", "program": "our DFT code", "energy_above_hull_meV_per_atom": 0, "band_gap_eV": 0.89, "band_gap_with_spin_orbit_eV": 0.79, "magnetic_order_without_4f_moments": "none"}, "notes_on_the_results": {"notes": ["The gap with spin–orbit coupling is HSE06's, less the 0.10 eV that the coupling takes from the gap in VASP's r²SCAN on this structure. That is only an estimate. The least direct gap with it is estimated in the same way. The coupling can't be added in our DFT code, since our PAW files with 4f electrons in the core are only scalar-relativistic."]}, "run_times": {"this_property": ["Our DFT code, HSE06 single point with band energies (12 atoms, 36 k-points, bands at 5 k-points): 3.8 min on 32 vCPUs (Intel Xeon)."]}}